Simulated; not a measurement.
{"title": "Ti dissolved in NiSi₂", "series": ["Guests in NiSi₂, between the sites", "Guests in NiSi₂, on the Ni site", "Guests in NiSi₂, on the Si site", "Ti in silicides, between the sites", "Ti in silicides, on a metal's site", "Ti in silicides, on a non-metal's site"], "method": "Plane-wave PAW DFT in our DFT code, in a neutral periodic cell of the ideal crystal, of fixed size, at 0 K, with no zero-point energy or spin–orbit coupling. The learned potentials PET-MAD-S 1.6 and PET-OMat-S 1.0 proposed starting structures, and give none of the values. r²SCAN relaxed them with quicker settings: a 2×2×2 k-mesh, a smearing of 0.2 eV, coarser grids, larger cores for a host's late metals, and plane waves that fade out around 390 eV. r²SCAN's energies are single points at those structures, on a 5×5×5 mesh (interpolated from a coarser one) with that cutoff at 510 eV and a search for lower electronic and magnetic states, and are extrapolated from a smearing of 0.1 eV to none. PBEsol, RPBE and optB86b-vdW gave single points on the coarse mesh, with spin only where r²SCAN has moments and with those structures stretched to each one's own lattice, and take r²SCAN's correction for the mesh.", "definitions": "A solution energy is that of putting one guest atom in the crystal, and is positive where that costs energy. The guest comes from hexagonal close-packed Ti. A removed host atom goes to a reservoir at either of two limits. Each is where the host meets that pure element (face-centred cubic Ni; diamond-cubic Si) or, if that comes first, where the other element's vacancies cost nothing. Each method has its own limits, which are named as in r²SCAN. These are outer bounds, which ignore antisites, the host's other compounds and any that the guest would form. A relaxation volume is by how much the defect would swell a free crystal, from the cell's pressure. The strain energy is roughly what that swelling would take off the solution energy, and hasn't been taken off. A route's highest saddle includes the making of any vacancy, and so is its activation energy in equilibrium, along its easiest direction. Routes and sites that aren't listed aren't compared, and may be lower.", "known_errors": "These solution energies haven't been checked against measurements. Interstitials' barriers in compounds haven't been checked against measurements. In compounds, activation energies were on average 51% off the measured ones, and 9 of 10 were too high. That misses our mark for the values. In tests, a final mesh 1.6 times as dense moved 9 solution energies by 0.03 eV on average (0.9% of their size, and 0.06 eV at most). Cells of twice the size moved 15 solution energies by 0.05 eV on average (1.4% of their size, and 0.19 eV at most). VASP in our DFT code's place moved 9 solution energies by 0.01 eV on average (0.3% of their size, and 0.03 eV at most).", "doubts": ["Some of these results are doubtful; see the notes after them."], "host": {"name": "NiSi₂", "structure": "fluorite", "space_group": "Fm-3m (225)", "r²SCAN lattice constants, Å": [5.386, 5.386, 5.386], "r²SCAN bulk modulus, GPa": 161, "supercell": "192 sites, at least 15.23 Å from their images", "formation energy, eV per atom": {"r²SCAN": -0.35, "PBEsol": -0.45, "RPBE": -0.31, "optB86b-vdW": -0.33}, "r²SCAN mean Bader charges, e": {"Ni": -0.97, "Si": 0.49}, "r²SCAN chemical potentials, in eV from the pure elements'": {"Ni-rich (where Si vacancies cost nothing)": {"Ni": -0.71, "Si": -0.17}, "Si-rich": {"Ni": -1.05, "Si": 0.0}}}, "sites": {"on the Ni site": {"solution energy, eV": {"against pure Ni": {"r²SCAN": 2.01, "PBEsol": 2.02, "RPBE": 1.78, "optB86b-vdW": 1.74}, "Ni-rich (where Si vacancies cost nothing)": {"r²SCAN": 1.3, "PBEsol": 2.02, "RPBE": 1.78, "optB86b-vdW": 1.74}, "Si-rich": {"r²SCAN": 0.97, "PBEsol": 0.67, "RPBE": 0.84, "optB86b-vdW": 0.76}}, "agreement": "r²SCAN, PBEsol, RPBE and optB86b-vdW put its value against pure Ni from 1.74 to 2.02 eV, a spread of 14% of r²SCAN's value.", "in r²SCAN": {"guest's nearest atoms' distances, Å": {"Si": [2.47, 2.47, 2.47, 2.47, 2.47, 2.47, 2.47, 2.47]}, "guest's Bader charge, e": 1.14, "guest's Bader volume, Å³": 9.3, "guest's moment, μB": 0.0, "relaxation volume, Å³": 13.1, "those distances in the perfect crystal, Å": {"Si": [2.33, 2.33, 2.33, 2.33, 2.33, 2.33, 2.33, 2.33]}, "guest's distance from the site, Å": 0.0, "largest move of a host atom, Å": 0.14, "strain energy of the fixed cell, eV": 0.03, "atoms around the guest (x y z from it, Å)": "Si 1.42 1.43 1.43; Si -1.43 -1.43 -1.43; Si 1.43 -1.42 1.43; Si 1.42 -1.43 -1.43; Si 1.43 1.43 -1.42; Si -1.43 -1.43 1.42; Si -1.43 1.43 1.43; Si -1.43 1.42 -1.43"}}, "on the Si site": {"solution energy, eV": {"against pure Si": {"r²SCAN": -0.66, "PBEsol": -0.4, "RPBE": -0.56, "optB86b-vdW": -0.62}, "Ni-rich (where Si vacancies cost nothing)": {"r²SCAN": -0.83, "PBEsol": -1.08, "RPBE": -1.03, "optB86b-vdW": -1.11}, "Si-rich": {"r²SCAN": -0.66, "PBEsol": -0.4, "RPBE": -0.56, "optB86b-vdW": -0.62}}, "agreement": "r²SCAN, PBEsol, RPBE and optB86b-vdW put its value against pure Si from -0.66 to -0.40 eV, a spread of 39% of r²SCAN's value.", "in r²SCAN": {"guest's nearest atoms' distances, Å": {"Ni": [2.41, 2.41, 2.41, 2.42], "Si": [2.69, 2.69, 2.69, 2.69, 2.69, 2.69]}, "guest's Bader charge, e": 1.42, "guest's Bader volume, Å³": 9.6, "guest's moment, μB": 0.0, "relaxation volume, Å³": 3.9, "those distances in the perfect crystal, Å": {"Ni": [2.33, 2.33, 2.33, 2.33], "Si": [2.69, 2.69, 2.69, 2.69, 2.69, 2.69]}, "guest's distance from the site, Å": 0.0, "largest move of a host atom, Å": 0.08, "strain energy of the fixed cell, eV": 0.0, "atoms around the guest (x y z from it, Å)": "Ni -1.39 1.39 1.39; Ni 1.40 -1.39 1.39; Ni -1.39 -1.39 -1.39; Ni 1.40 1.40 -1.39; Si -2.69 0.00 0.00; Si 0.00 -2.69 0.00; Si 0.00 0.00 -2.69; Si 0.00 0.00 2.69; Si 0.00 2.69 0.00; Si 2.69 0.00 0.00"}}, "added, as an interstitial": {"solution energy, eV": {"r²SCAN": -0.41, "PBEsol": -0.72, "RPBE": -0.54, "optB86b-vdW": -0.65}, "agreement": "r²SCAN, PBEsol, RPBE and optB86b-vdW put it from -0.72 to -0.41 eV, a spread of 76% of r²SCAN's value.", "in r²SCAN": {"form": "The guest lies off the sites, 2.33 Å from the nearest.", "guest's nearest atoms' distances, Å": {"Si": [2.46, 2.46, 2.46, 2.46, 2.46, 2.46, 2.46, 2.46], "Ni": [2.79, 2.79, 2.79, 2.79, 2.79, 2.79]}, "guest's Bader charge, e": 1.08, "guest's Bader volume, Å³": 8.6, "guest's moment, μB": 0.0, "relaxation volume, Å³": 12.9, "atoms around the guest (x y z from it, Å)": "Si -1.42 -1.42 -1.42; Si -1.42 -1.42 1.42; Si 1.42 -1.42 1.42; Si 1.42 1.42 1.42; Si -1.42 1.42 -1.42; Si 1.42 -1.42 -1.42; Si -1.42 1.42 1.42; Si 1.42 1.42 -1.42; Ni 0.00 2.79 0.00; Ni 0.00 0.00 2.79; Ni 2.79 0.00 0.00; Ni -2.79 0.00 0.00; Ni 0.00 0.00 -2.79; Ni 0.00 -2.79 0.00", "strain energy of the fixed cell, eV": 0.03}}}, "compared": {"Ni-rich (where Si vacancies cost nothing)": {"lowest of these sites": {"r²SCAN": "Si site", "PBEsol": "Si site", "RPBE": "Si site", "optB86b-vdW": "Si site"}, "each route's highest saddle over the guest on its lowest site, eV": {"as an interstitial": {"r²SCAN": 5.4, "PBEsol": 5.2, "RPBE": 4.81, "optB86b-vdW": 5.03}, "by Ni vacancies": {"r²SCAN": 5.54, "PBEsol": 6.82, "RPBE": 6.17, "optB86b-vdW": 6.32}}, "lowest of these routes": {"r²SCAN": "as an interstitial", "PBEsol": "as an interstitial", "RPBE": "as an interstitial", "optB86b-vdW": "as an interstitial"}}, "Si-rich": {"lowest of these sites": {"r²SCAN": "Si site", "PBEsol": "interstitial", "RPBE": "Si site", "optB86b-vdW": "interstitial"}, "each route's highest saddle over the guest on its lowest site, eV": {"as an interstitial": {"r²SCAN": 5.23, "PBEsol": 4.85, "RPBE": 4.35, "optB86b-vdW": 4.57}, "by Ni vacancies": {"r²SCAN": 4.69, "PBEsol": 3.75, "RPBE": 3.83, "optB86b-vdW": 3.9}}, "lowest of these routes": {"r²SCAN": "by Ni vacancies", "PBEsol": "by Ni vacancies", "RPBE": "by Ni vacancies", "optB86b-vdW": "by Ni vacancies"}}}, "notes_on_the_results": {"doubts": ["The route as an interstitial has doubts, which its own record lists.", "The route by Ni vacancies has doubts, which its own record lists."]}, "run_times": ["r²SCAN relaxation of the perfect supercell, in our DFT code (192 atoms): 103 s on 16 vCPUs (AMD EPYC).", "r²SCAN single points at the full cutoff, on the fine mesh with a search for lower electronic states, and on the coarse mesh, in our DFT code, 5 runs (192 to 193 atoms): 70 to 97 s each on one H100.", "single points in PBEsol, RPBE, optB86b-vdW, in our DFT code, 4 runs (192 to 193 atoms): 13 to 42 s each on one H100.", "relaxations of a reference crystal or molecule in each functional, in our DFT code, 8 runs (1 to 8 atoms): 6 to 19 s each on 8 vCPUs (AMD EPYC).", "a search for single sites' forms with the learned potential PET-MAD-S 1.6, which only proposes structures, 2 runs (192 atoms): 170 to 253 s each on 8 vCPUs (Intel Xeon).", "r²SCAN relaxations of one site, in our DFT code, 2 runs (192 atoms): 367 to 442 s each on 8 vCPUs (AMD EPYC 9755).", "a search for forms and paths with the learned potential PET-MAD-S 1.6, which only proposes structures, 2 runs (193 atoms): 4,102 to 5,499 s each on 16 vCPUs (Intel Xeon).", "a stretch of the search for the lowest path, which is many r²SCAN relaxations and elastic bands, in our DFT code, 2 runs (193 atoms): 428 to 867 s each on one H100.", "a search for forms and paths with the learned potential PET-OMat-S 1.0, which only proposes structures (193 atoms): 3,490 s on 8 vCPUs (AMD EPYC)."]}